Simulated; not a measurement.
{"formula": "Fe2Ni8Pd", "space_group": "C2/m", "property": "magnetic moments under pressure", "method": {"name": "r²SCAN, from cells of slightly less and more volume with the shape and atoms relaxed, at 0 K", "program": "dft", "known_error": "In our tests of r²SCAN on three strongly magnetic metals, the net moment's fall with pressure was within 12% of the measured one in two of them, but three times too small in YFe₂, and in 29 crystals whose d ln m/d ln V was 1 or more, another meta-GGA found no magnetic order in half, and typically differed by a factor of two in the rest."}, "notes": ["The remaining notes are on the crystal's structure and ground state.", "r²SCAN puts the magnetic metals Cr, Fe and Co too low in energy beside many of their compounds, so one that has been made can seem unstable, most of all where that element is among its competing phases.", "r²SCAN can give a metal moments that are too large, or that the real one lacks, and can choose the wrong order."], "values": {"log_moment_slope_with_log_volume": 0.56, "hydrostatic_bulk_modulus_GPa": 204}, "structure": {"cell": {"a": 12.793, "b": 3.543, "c": 5.665, "beta": 106.05}, "sites": [["Fe", "4i", 0.2743, 0, 0.3522], ["Ni", "4i", 0.0934, 0, 0.4608], ["Ni", "4i", 0.1828, 0, 0.9073], ["Ni", "4i", 0.3574, 0, 0.8033], ["Ni", "4i", 0.4534, 0, 0.281], ["Pd", "2a", 0, 0, 0]], "relaxed_in": "r²SCAN", "starting_structure": "a calculated one from the Alexandria database"}, "ground_state": {"method": "r²SCAN", "program": "dft", "energy_above_hull_meV_per_atom": 60, "magnetic_order": "ferromagnetic"}, "notes_on_the_results": {"notes": ["With 2% less and more volume (steps of 0.02 in ln V), and the shape and atoms relaxed, in the same magnetic order, the pressure changes by +4.28 and −3.88 GPa, which is a bulk modulus of 204 GPa. Each 1% of volume changes a by 0.31%, b by 0.35% and c by 0.35%, and the angles too.", "The integral of the spin density's size, which is 1.28 μB per atom, changes by −1.15% when squeezed and by +1.11% when stretched, so d ln m/d ln V is 0.56. The net moment changes by −0.112 and +0.107 μB per formula unit."]}, "run_times": {"this_property": ["r²SCAN relaxation in a fixed cell, 9 runs (11 atoms, 800 k-points, spin-polarised): from 63 s (1 step) to 2.0 min (3 steps) on 16 vCPUs (Intel Xeon), summing to 14 min."]}}